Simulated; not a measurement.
{"formula": "BiSiSe3", "space_group": "R-3", "property": "infrared spectrum", "method": {"name": "r²SCAN+rVV10, from the harmonic vibrations at Γ and the Born charges, with the response to a field in r²SCAN", "program": "dft", "known_error": "In our tests of r²SCAN on 200 measured infrared and Raman lines of 41 crystals, half of the frequencies were within 1.6% and nine in ten within 7%, soft ones worst, but no intensity was compared with a measurement."}, "notes": ["By symmetry, the optical modes are 5Ag + 5Eg, seen in Raman spectra alone; and 4Au + 4Eu, seen in infrared spectra alone.", "The lines are at their harmonic, transverse frequencies. Stability away from Γ wasn't calculated. Only some are described one by one, mostly the strongest. Intensities are areas, averaged over directions and for a mole of the formula as it's written. A relative one has the largest as 100, and is null where symmetry forbids the line. Brackets give the direction of the field that is absorbed. Only the main shares of the kinetic energy are given. A line with no motion named may still stretch bonds.", "The remaining notes are on the crystal's structure and ground state.", "The ground state's two gaps alone don't show whether spin–orbit coupling has inverted the bands.", "Without spin–orbit coupling, the gap in r²SCAN+rVV10 of a compound of Pb, Bi or Po can be far wider than the real one, as it is in PbTe and Bi₂Te₃.", "With spin–orbit coupling a gap in r²SCAN+rVV10 is usually too narrow, unless the bands are inverted, so it needn't be nearer the real one than the gap without."], "caution": "Some of these results are doubtful; see the notes after them.", "values": {"infrared_active_lines": 8, "strongest_line_cm-1": 404, "its_intensity_km_per_mol": 875, "total_intensity_km_per_mol": 1701, "highest_polar_longitudinal_frequency_cm-1": 423, "lines": [{"frequency_cm-1": 31, "symmetry": "Ag", "relative_intensity": null, "raman_active": true, "kinetic_energy": "Bi 77%, Se 23%"}, {"frequency_cm-1": 87, "symmetry": "Eu (⊥ c)", "relative_intensity": 59, "raman_active": false, "kinetic_energy": "Bi 54%, Se 41%", "motion": "stretches Bi–Se"}, {"frequency_cm-1": 106, "symmetry": "Eu (⊥ c)", "relative_intensity": 29, "raman_active": false, "kinetic_energy": "Se 94%", "motion": "bends Si₂Se₆ groups"}, {"frequency_cm-1": 183, "symmetry": "Au (∥ c)", "relative_intensity": 4, "raman_active": false, "kinetic_energy": "Se 80%, Bi 19%", "motion": "stretches Bi–Se"}, {"frequency_cm-1": 404, "symmetry": "Eu (⊥ c)", "relative_intensity": 100, "raman_active": false, "kinetic_energy": "Si 82%, Se 18%", "motion": "stretches Si–Se antisymmetrically"}, {"frequency_cm-1": 539, "symmetry": "Ag", "relative_intensity": null, "raman_active": true, "kinetic_energy": "Si 98%", "motion": "stretches Si–Se symmetrically"}], "all_absorbing_lines_cm-1": [87, 100, 106, 121, 143, 183, 287, 404], "their_relative_intensities": [59, 1, 29, 0, 1, 4, 0, 100]}, "structure": {"cell": {"a": 6.797, "c": 20.546}, "sites": [["Bi", "6c", 0, 0, 0.167], ["Si", "6c", 0, 0, 0.4442], ["Se", "18f", 0.0017, 0.3206, 0.5908]], "relaxed_in": "r²SCAN+rVV10", "starting_structure": "a guess, made by putting other elements into another crystal's structure, and relaxing or resizing it with learned potentials"}, "ground_state": {"method": "r²SCAN+rVV10", "program": "dft", "energy_above_hull_meV_per_atom": 0, "magnetic_order": "none"}, "notes_on_the_results": {"notes": ["The Born charges, as means over directions and each element's atoms, are 4.51 for Bi, 2.07 for Si and −2.19 for Se.", "Spin–orbit coupling more than halves the gap in r²SCAN+rVV10, so these values, which leave it out, may be far off."]}, "run_times": {"this_property": ["r²SCAN+rVV10 finite-difference Γ-point phonons with their ground state (10 atoms, 98 k-points): 4.2 min on 16 vCPUs (AMD EPYC).", "r²SCAN DFPT permittivity and Born charges with their ground state (10 atoms, 98 k-points, 128-point k-mesh for the field's response in a reduced basis): 4.3 min on 16 vCPUs (Intel Xeon).", "r²SCAN DFPT permittivity and Born charges with their ground state (10 atoms, 432 k-points, 1,568-point k-mesh for the field's response in a reduced basis): 22 min on 32 vCPUs (AMD EPYC).", "Together these used 14 vCPU-hours."]}}